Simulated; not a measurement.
{"formula": "ScTaO4", "space_group": "P2/c", "property": "core-level binding energy in X-ray photoemission", "of": {"line": "O 1s"}, "method": {"name": "HSE06 without the valence electrons' spin–orbit coupling, with a core electron taken out of one atom in a supercell of 48 atoms, and the valence electrons relaxed (ΔSCF)", "program": "dft", "known_error": "In our tests without moments, this calculation in HSE06 missed 25 measured lines of B to Ti by 0.45 eV on average, mostly on the low side."}, "notes": ["The hole leaves the supercell charged. The DFT code adds 0.54 eV for its periodic images, with the electrons' permittivity of 4.5 to 4.9 that it gives in r²SCAN.", "Counted from the valence band's top, an energy tells as much of that top as of the atom's charge, and a spectrum that is counted from the Fermi level would lie higher.", "The sites of O are numbered as the structure lists them, and a value without a site is the mean over its atoms.", "The energies are the calculation's own, with no measured line to set their scale. In the supercell, the DFT code's search for a lower state of the electrons was off. Satellites, vibrations and surfaces are left out.", "The remaining notes are on the crystal's structure and ground state.", "In a wide-gap oxide of Ti, V, Nb, Ta, Mo or W, the gap in r²SCAN is typically 0 to 15% below the measured edge of absorption, by our tests."], "caution": "The crystal's structure or ground state is in some doubt; see the notes after the results.", "values": {"binding_energy_from_the_valence_band_top_eV": 526.32, "binding_energy_from_the_valence_band_top_by_site_eV": {"O1": 526.3, "O2": 526.34}, "counted_from": "the valence band's top"}, "structure": {"cell": {"a": 4.806, "b": 5.69, "c": 5.111, "beta": 91.41}, "sites": [["Sc", "2e", 0, 0.177, 0.25], ["Ta", "2f", 0.5, 0.6777, 0.25], ["O", "4g", 0.2358, 0.1159, 0.5944], ["O", "4g", 0.2824, 0.3932, 0.0646]], "relaxed_in": "r²SCAN", "starting_structure": "a calculated one from the Materials Project"}, "ground_state": {"method": "r²SCAN", "program": "dft", "energy_above_hull_meV_per_atom": 0, "magnetic_order": "none"}, "notes_on_the_results": {"notes": ["The same calculation in plain r²SCAN gives a mean of 527.72 eV. Part of that difference is the core's own, and alike in all of the element's crystals.", "The remaining notes are on the crystal's structure and ground state.", "Learned potentials relaxed some other structures of this formula and put them higher, and DFT didn't calculate them, so one may still be lower."]}, "run_times": {"this_property": ["HSE06 single point (12 atoms, 32 k-points): 7 s on 16 vCPUs (AMD EPYC).", "r²SCAN DFPT permittivity and Born charges with their ground state (12 atoms, 72 k-points, further k-points of its own for the field's response): 8 s on 16 vCPUs (AMD EPYC).", "pydefect, image-charge correction: 1 s on 4 vCPUs (AMD EPYC).", "HSE06 ΔSCF core-level binding energy from a ground state and a spin-polarised core-hole run, 2 runs (48 atoms, 2×2×2 k-mesh): 15 to 18 min each on 16 vCPUs (AMD EPYC).", "r²SCAN single point (12 atoms, 32 k-points): 5 s on 4 vCPUs (AMD EPYC).", "r²SCAN ΔSCF core-level binding energy from a ground state and a spin-polarised core-hole run, 2 runs (48 atoms, 2×2×2 k-mesh): 23 to 32 s each on 16 vCPUs (AMD EPYC).", "Together these used 9.1 vCPU-hours."]}}